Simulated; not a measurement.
{"formula": "CuCo(PO4)2", "space_group": "P2_1/m", "property": "phonon spectrum", "method": {"name": "harmonic phonons by finite displacements in r²SCAN+U", "program": "The DFT code for the forces and phonopy 4.13 for the interpolation, with our own scripts for the force constants and sums", "known_error": "In our tests of r²SCAN on magnetic insulators, mostly with a U, the highest optical frequency at Γ, without any longitudinal shift, was typically 1% from the measured one and at worst 35% (17 crystals), and the entropy, which lacks the spins' part, up to 22% too low (4)."}, "notes": ["The force constants are from frozen waves at 12 distinct wavevectors, on a superlattice that is at least 15 Å across.", "Its magnetic state has less symmetry than its space group, as has any distortion that comes with it, which can split modes, and where it makes two kinds of one named point, the softer is listed.", "The sums over the modes are given whether or not the crystal survives to each temperature, and leave out anharmonicity, thermal expansion and the spins' part.", "An instability between the calculated wavevectors could be missed, as could a weak one to a uniform strain.", "The Debye temperature is that of a Debye spectrum with the same mean frequency, and can lie far from the usual one, which rests on the sound waves.", "A negative frequency is an imaginary one.", "Wavevectors q are in the reciprocal axes of the conventional cell.", "The remaining notes are on the crystal's structure and ground state.", "r²SCAN binds monovalent Cu in oxides too weakly against divalent Cu and the metal, by about 0.1 eV for each Cu atom in our test against measurement. So it makes Cu₂O unstable against CuO and Cu, though the real one is stable.", "In our tests on oxides, the gap in r²SCAN with a U missed measured ones by 0.5 eV on average, and was about as often too wide as too narrow.", "r²SCAN+U can choose the wrong magnetic order, or give one to a crystal that really has none."], "caution": "Some of these results are doubtful; see the notes after them.", "values": {"has_imaginary_modes": false, "highest_frequency_cm-1": 1185, "optical_frequencies_at_gamma_cm-1": [60, 92, 99, 111, 128, 131, 137, 163, 164, 164, 175, 178, 180, 207, 218, 222, 222, 231, 241, 269, 269, 272, 275, 292, 303, 312, 323, 327, 333, 349, 357, 370, 401, 430, 434, 494, 494, 497, 499, 506, 511, 514, 534, 536, 540, 560, 569, 589, 592, 642, 643, 664, 675, 882, 886, 929, 933, 948, 951, 969, 970, 983, 987, 1019, 1055, 1067, 1118, 1147, 1164], "frequencies_at_zone_boundary_cm-1": {"q = (0, 0, 1/2)": [42, 44, 54, 57, 83, 93, 103, 110, 147, 148, 157, 159, 165, 168, 179, 191, 209, 212, 223, 234, 238, 244, 245, 262, 271, 274, 299, 312, 316, 324, 337, 347, 355, 360, 367, 397, 428, 435, 493, 494, 500, 502, 503, 510, 526, 535, 536, 540, 558, 570, 586, 594, 641, 647, 666, 676, 882, 886, 930, 933, 950, 951, 969, 978, 987, 987, 1020, 1067, 1098, 1135, 1159, 1164], "q = (1/2, 0, 1/2)": [57, 59, 77, 85, 99, 101, 108, 113, 154, 160, 161, 168, 171, 182, 195, 199, 202, 204, 205, 232, 234, 241, 252, 257, 266, 273, 289, 289, 319, 333, 335, 336, 347, 352, 359, 387, 436, 444, 492, 492, 506, 506, 509, 512, 517, 535, 535, 538, 558, 560, 584, 609, 646, 654, 666, 674, 883, 887, 928, 930, 952, 953, 968, 983, 985, 987, 1023, 1059, 1068, 1097, 1182, 1185], "q = (1/2, 0, 0)": [64, 73, 74, 100, 104, 106, 115, 123, 134, 164, 164, 164, 175, 187, 190, 192, 202, 205, 212, 224, 230, 232, 234, 252, 261, 269, 284, 307, 324, 328, 328, 335, 336, 348, 387, 403, 434, 445, 492, 493, 500, 504, 506, 509, 518, 533, 536, 538, 558, 562, 582, 605, 646, 658, 668, 673, 883, 887, 928, 930, 952, 954, 974, 982, 984, 987, 1022, 1059, 1073, 1100, 1178, 1180], "q = (0, 1/2, 1/2)": [66, 66, 96, 96, 116, 116, 132, 132, 163, 163, 172, 173, 185, 185, 199, 199, 222, 223, 227, 227, 253, 253, 261, 262, 279, 279, 309, 310, 322, 323, 346, 346, 352, 352, 384, 384, 414, 414, 454, 454, 494, 494, 510, 510, 529, 529, 532, 532, 565, 565, 592, 592, 654, 654, 684, 684, 938, 939, 949, 949, 954, 955, 986, 986, 997, 998, 1037, 1038, 1086, 1087, 1152, 1154], "q = (0, 1/2, 0)": [68, 68, 96, 96, 105, 106, 130, 130, 163, 163, 179, 179, 185, 185, 203, 203, 218, 219, 221, 222, 248, 248, 272, 274, 283, 283, 305, 305, 319, 319, 341, 341, 365, 365, 377, 377, 414, 414, 454, 455, 493, 493, 509, 509, 522, 523, 536, 536, 566, 566, 593, 593, 655, 655, 684, 684, 939, 939, 949, 949, 953, 953, 986, 986, 1007, 1008, 1033, 1033, 1086, 1087, 1149, 1151], "q = (1/2, 1/2, 0)": [97, 97, 121, 121, 137, 137, 151, 151, 160, 160, 175, 175, 188, 188, 193, 193, 204, 205, 225, 226, 234, 235, 258, 259, 281, 282, 311, 312, 321, 321, 343, 343, 353, 353, 387, 387, 411, 411, 457, 458, 500, 500, 509, 509, 520, 520, 531, 531, 558, 558, 596, 596, 662, 662, 683, 683, 935, 935, 948, 948, 959, 959, 985, 985, 996, 997, 1033, 1033, 1080, 1080, 1163, 1164], "q = (1/2, 1/2, 1/2)": [101, 101, 115, 115, 125, 125, 147, 148, 163, 163, 176, 176, 185, 185, 188, 188, 210, 211, 223, 223, 253, 253, 257, 258, 274, 276, 316, 316, 336, 336, 344, 344, 355, 355, 362, 362, 410, 410, 457, 458, 501, 501, 509, 509, 522, 522, 533, 533, 556, 556, 599, 599, 660, 660, 683, 683, 935, 935, 950, 950, 958, 958, 985, 985, 996, 996, 1030, 1030, 1078, 1079, 1166, 1167]}, "dispersion_cm-1": null, "density_of_states": {"bin_width_cm-1": 100, "percent_of_modes": [5, 17, 15, 13, 8, 14, 6, 0, 1, 13, 5, 3]}, "mean_frequency_cm-1": 487, "mean_frequency_by_element_cm-1": {"Cu": 267, "Co": 236, "P": 609, "O": 515}, "debye_temperature_of_the_mean_frequency_K": 934, "widest_gap_cm-1": 195, "branch_groups": [{"branches": 48, "range_cm-1": [0, 544], "kinetic_energy_percent": {"O": 64, "P": 13, "Co": 12, "Cu": 11}}, {"branches": 2, "range_cm-1": [556, 570], "kinetic_energy_percent": {"O": 81, "P": 15}}, {"branches": 2, "range_cm-1": [582, 609], "kinetic_energy_percent": {"O": 75, "P": 18}}, {"branches": 4, "range_cm-1": [641, 687], "kinetic_energy_percent": {"O": 69, "P": 20}}, {"branches": 14, "range_cm-1": [882, 1135], "kinetic_energy_percent": {"O": 74, "P": 26}}, {"branches": 2, "range_cm-1": [1146, 1185], "kinetic_energy_percent": {"O": 61, "P": 39}}], "zero_point_energy_meV_per_atom": 90.6, "vibrational_free_energy_meV_per_atom": {"50 K": 90, "100 K": 89, "200 K": 82, "298 K": 69, "600 K": -3, "1000 K": -150}, "vibrational_entropy_J_per_K_mol_atoms": {"50 K": 1.0, "100 K": 3.7, "200 K": 10.1, "298 K": 15.8, "600 K": 29.3, "1000 K": 40.9}, "isochoric_heat_capacity_J_per_K_mol_atoms": {"50 K": 2.1, "100 K": 6.3, "200 K": 12.4, "298 K": 16.3, "600 K": 21.6, "1000 K": 23.6}, "isochoric_specific_heat_at_298_K_J_per_g_K": 0.625, "mean_on_site_force_constant_N_per_m": {"Cu": 388, "Co": 251, "P": 905, "O": 344}, "rms_displacement_along_one_axis_at_298_K_Å": null, "rms_displacement_along_one_axis_at_0_K_Å": null, "rms_displacement_by_axis_at_298_K_Å": null}, "structure": {"cell": {"a": 4.891, "b": 5.855, "c": 10.018, "beta": 95.84}, "sites": [["Cu", "2e", 0.1442, 0.25, 0.1925], ["Co", "2e", 0.4416, 0.25, 0.7055], ["P", "2e", 0.6059, 0.25, 0.4005], ["P", "2e", 0.9538, 0.25, 0.8917], ["O", "2e", 0.2533, 0.25, 0.8732], ["O", "2e", 0.2889, 0.25, 0.3652], ["O", "2e", 0.6562, 0.25, 0.552], ["O", "2e", 0.9056, 0.25, 0.041], ["O", "4f", 0.2233, 0.5554, 0.1816], ["O", "4f", 0.2716, 0.5369, 0.6623]], "relaxed_in": "r²SCAN+U (U = 2.3 eV on Co)", "starting_structure": "a calculated one from the Alexandria database"}, "ground_state": {"method": "r²SCAN+U", "program": "dft", "energy_above_hull_meV_per_atom": 77, "magnetic_order": "antiferromagnetic"}, "notes_on_the_results": {"notes": ["No Born charges could be had, so the LO–TO splitting is left out near Γ, and the top of each band of modes may be too low. So may the highest frequency, and any gap between the bands may be too wide or not be real.", "No mode is imaginary at the wavevectors that were calculated. Between them the interpolation dips to 34i cm⁻¹ in a few modes, which is probably its own error. Calculated directly at q = (1/5, 0, −1/5), where it gave 34i, the lowest mode is 25 cm⁻¹.", "The zone's boundary is listed only where a wave doubles the cell. The softest mode there has 41% of its kinetic energy on O, 23% on Cu, 18% on P and 18% on Co, and moves the atoms mostly along a.", "The displacements are unsettled and may be far off, and the sums at 50 to 200 K are less sure than the rest, since they rest on the longest waves, which the interpolation makes too soft.", "The forces are those of its calculated antiferromagnetic order at 0 K.", "The remaining notes are on the crystal's structure and ground state.", "In r²SCAN+U, a start with all its Co switched from high to low spin relaxes to about 553 meV per switched Co above the ground state. The balance between spin states depends strongly on the U, so the real crystal may be in another."]}, "run_times": {"this_property": ["r²SCAN+U single point, 479 runs (spin-polarised): from 2.0 min (48 atoms, 120 k-points) to 20 min (96 atoms, 48 k-points) on 16 vCPUs (Intel Xeon), summing to 63 h.", "r²SCAN+U single point, 36 runs (240 atoms, 24 k-points, spin-polarised): 16 to 28 min each on 32 vCPUs (Intel Xeon), summing to 12 h.", "PBEsol+U single point, 4 runs (48 atoms, spin-polarised): from 15 s (18 k-points) to 52 s (96 k-points) on 16 vCPUs (AMD EPYC), summing to 1.9 min.", "PBEsol+U search for the lowest filling of the orbitals (48 atoms, 9 k-points, spin-polarised, light settings): 62 s on 16 vCPUs (AMD EPYC).", "PBEsol+U relaxation (48 atoms, 36 k-points, spin-polarised, 7 steps): 35 s on 16 vCPUs (AMD EPYC).", "PBEsol+U single point with band energies, 3 runs (48 atoms, 75 k-points, spin-polarised): from 42 s (bands at 15 k-points) to 2.0 min (bands at 145 k-points) on 16 vCPUs (AMD EPYC), summing to 3.7 min.", "phonopy, phonon spectrum and thermal properties from given force constants (24 atoms): 4 s on 4 vCPUs (AMD EPYC).", "phonopy, phonon density of states from given force constants (24 atoms): 3 s on 4 vCPUs (AMD EPYC).", "phonopy, phonon dispersion from given force constants (24 atoms): 2 s on 4 vCPUs (AMD EPYC).", "Together these used 1400 vCPU-hours."]}}